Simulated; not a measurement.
{"formula": "CaMgAgZn2", "space_group": "Imm2", "property": "Bader charges", "method": {"name": "r²SCAN, with Bader's analysis of the density", "program": "our DFT code", "known_error": "In our tests on over 100 crystals, our DFT code's and VASP's mean charges of an element differed by 0.01 e in the median, and by about 0.3 e at most, in perchlorates, where our DFT code's match a calculation with all the electrons."}, "notes": ["Sites are numbered by element in the order of the structure's list, and are given only where an element's atoms differ by 0.05 e or more.", "A Bader charge is not an oxidation state: in a salt it's usually smaller, and in an alloy it also counts how the atoms share the space.", "Our own script averages the atoms' charges, and gives any maximum of the density on a bond between two like atoms of a non-metal or metalloid to those atoms.", "Electrons between the atoms, as in an electride, count as an atom's unless the density has a maximum there."], "values": {"mean_charges_e": {"Ca": 1.4, "Mg": 1.44, "Ag": -1.32, "Zn": -0.76}, "charges_of_unlike_sites_e": {"Zn1": -0.99, "Zn2": -0.53}, "mean_basin_volumes_Å3": {"Ca": 15.1, "Mg": 7.6, "Ag": 31.4, "Zn": 24.9}}, "structure": {"cell": {"a": 4.191, "b": 4.118, "c": 12.054}, "sites": [["Ca", "2a", 0, 0, 0], ["Mg", "2b", 0, 0.5, 0.2525], ["Ag", "2a", 0, 0, 0.6102], ["Zn", "2a", 0, 0, 0.3966], ["Zn", "2b", 0, 0.5, 0.7633]], "relaxed_in": "r²SCAN", "starting_structure": "a calculated one from the Alexandria database"}, "ground_state": {"method": "r²SCAN", "program": "our DFT code", "energy_above_hull_meV_per_atom": 70, "magnetic_order": "none"}, "run_times": {"this_property": ["Our DFT code, r²SCAN single point with Bader charges (5 atoms, 768 k-points): 23 s on 4 vCPUs (AMD EPYC)."]}}